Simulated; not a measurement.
{"formula": "Hf3ZrSn2C2", "space_group": "P3m1", "property": "electric field gradients and quadrupole couplings", "method": {"name": "r²SCAN", "program": "dft", "known_error": "In our tests on 74 crystals, 83 quadrupole couplings of various elements lay typically 10% from the measured ones, and within 25% four times in five, though small ones can be far off."}, "notes": ["The gradients are for atoms at rest. Vzz is the tensor's principal value of largest size. A coupling is the size of eQVzz/h, for the isotope's tabulated quadrupole moment Q (Stone, IAEA, INDC(NDS)-0833, 2021). A site's number counts its element's sites in the structure's order.", "Spin–orbit coupling is left out, which can move the gradients at and beside Hf and Sn. In our tests it moved some heavy elements' by next to nothing, and Bi's in Bi₂Se₃ by over half."], "caution": "Some of these results are doubtful; see the notes after them.", "values": {"sites": {"Hf1": {"Vzz_1e21_V_per_m2": 10.2, "asymmetry": 0.0, "Vzz_axis": "along c", "isotope": "177Hf", "quadrupole_coupling_size_MHz": 829, "highest_NQR_line_MHz": 178}, "Hf2": {"Vzz_1e21_V_per_m2": 9.12, "asymmetry": 0.0, "Vzz_axis": "along c", "isotope": "177Hf", "quadrupole_coupling_size_MHz": 743, "highest_NQR_line_MHz": 159}, "Hf3": {"Vzz_1e21_V_per_m2": 8.9, "asymmetry": 0.0, "Vzz_axis": "along c", "isotope": "177Hf", "quadrupole_coupling_size_MHz": 725, "highest_NQR_line_MHz": 155}, "Zr": {"Vzz_1e21_V_per_m2": 3.45, "asymmetry": 0.0, "isotope": "91Zr", "quadrupole_coupling_size_MHz": 14.7, "highest_NQR_line_MHz": 4.4}, "Sn1": {"Vzz_1e21_V_per_m2": -29.8, "asymmetry": 0.0}, "Sn2": {"Vzz_1e21_V_per_m2": -28.4, "asymmetry": 0.0}, "C1": {"Vzz_1e21_V_per_m2": 0.13, "asymmetry": 0.0}, "C2": {"Vzz_1e21_V_per_m2": 0.18, "asymmetry": 0.0}}}, "structure": {"cell": {"a": 3.339, "c": 14.501}, "sites": [["Hf", "1a", 0, 0, 0], ["Hf", "1a", 0, 0, 0.3286], ["Hf", "1b", "1/3", "2/3", 0.4974], ["Zr", "1b", "1/3", "2/3", 0.8286], ["Sn", "1a", 0, 0, 0.6618], ["Sn", "1b", "1/3", "2/3", 0.1645], ["C", "1c", "2/3", "1/3", 0.4128], ["C", "1c", "2/3", "1/3", 0.9178]], "relaxed_in": "r²SCAN", "starting_structure": "a calculated one from the Open Quantum Materials Database"}, "ground_state": {"method": "r²SCAN", "program": "dft", "energy_above_hull_meV_per_atom": 14, "magnetic_order": "none"}, "notes_on_the_results": {"notes": ["At Zr, Sn1, Sn2, C1 and C2, a coarser mesh of k-points may change the gradient by up to a quarter, or by 0.04 × 10²¹ V/m² where it is small."]}, "run_times": {"this_property": ["r²SCAN single point with electric field gradients, 2 runs (8 atoms): 16 s (1,805 k-points) and 27 s (3,042 k-points) on 16 vCPUs (AMD EPYC)."]}}